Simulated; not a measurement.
{"what": "The passage of one Cl atom through monolayer h-BN with a four-atom hole (one N and its three neighbours) whose 6 rim atoms each carry one H.", "series": ["Non-metal atoms through monolayer h-BN with a four-atom hole (one N and its three neighbours) whose 6 rim atoms each carry one H (the atom changes)", "Cl atoms through openings in monolayer h-BN (the opening changes)"], "method": "Plane-wave PAW DFT in VASP 6.6.1, with Gaussian smearing of 0.01 eV, and a correction of the energy for the cell's dipole. Structures, and every value that names no other method, are from r²SCAN+rVV10 on Γ alone, at its own lattice constant. Structures, paths and vibrations are on quicker settings (450 eV, coarser grids and softer datasets), and the values under energies are single points at 500 eV. At each minimum and top the next lower total moment was tried too. So was the next higher, if the free guest and the empty sheet have that much, if moments were opposed, or if the gap for turning a spin was under 1.2 eV. Where a low-lying state had two or more unpaired electrons on separate atoms, one start with those opposed was tried as well. The values of HSE06+D3(BJ), rev-vdW-DF2, RPBE+D3(0) are single points at those structures, from r²SCAN+rVV10's lowest spin state and any of another total within 0.4 eV, and not their own minima or saddles. D3 is added by the library dftd3, with no three-body term. The periodic cell is neutral, with one guest, and the sheet free-standing, with no substrate or field. Spin is collinear, with no spin–orbit coupling. Energies are static, with no zero-point or thermal terms, except where they say so.", "search": "The learned potential PET-MAD-S 1.6 proposed the structures: it dropped the atom on up to ten spots of each face (or of one, where they're alike) and put it at 16 random places in the sheet, all within 3.1 Å of the defect's middle, and relaxed 4 ways through, of which 1 had its minima relaxed in DFT. The minima and tops given here were then relaxed in r²SCAN+rVV10, with every atom free and the cell fixed, by our own optimiser. A hop's images were roughly relaxed across it, each with a spring to its proposed place, and its saddle was then converged with no spring. A saddle's order was tested only in the guest's own vibrations. The atom was also dropped into the widest channel in r²SCAN+rVV10 itself, and straight over the potential's best landing if that lay within the sheet and no other drop had reached it. The potential disfavours an unbonded atom, so DFT also tried it in the widest straight channel, which promised no lower way. The path is the lowest over all those hops, which may be joined through copies by symmetry. Hops that looked far lower than the highest weren't climbed. No path was tried on which the atom stays behind in place of one of the sheet's, or carries one away, so a lower route may exist.", "lab_check": "This kind missed its only measured barrier: r²SCAN+rVV10 gives 4.2 eV for H through flat graphene, four times the 1.0 eV that one lab infers for it (Sun et al., arXiv:1912.09220), perhaps of another process. H's binding to graphene is within 3% of a value inferred from its lifetime on graphite, and Si's bond in graphene's vacancy within 4% of its imaged length. Six of seven observed sites or moments are right. The exception is H on h-BN, which is seen on B in a thin film, and here rests unbonded. Nothing is checked for the chalcogenides, or for a barrier at a defect.", "known_errors": "The search can miss a lower path or minimum. Two random cases that were searched again, harder and from another seed, gave the same within 1 meV, which is too few to say how often. The cell's size is still untested for atoms. The other functionals are at the main one's lattice constant, so part of their spread is strain. In graphene and h-BN, RPBE gains about 0.8 eV for each Å by which the sheet's bonds lengthen in all, which can be most of a low barrier, and rev-vdW-DF2 a third of that. ", "definitions": "A minimum counts if the guest has pulled none of the sheet's atoms from its place and lies within 3.9 Å of the defect's axis, or else only where no other was found. A landing is the lowest such one that an atom dropped from that side relaxed into, which can lie within the sheet, or any lower one on the paths at over 0.5 Å from the middle on that side, if the way from there has the same top. A barrier is the path's top over that landing, so it leaves out the energy to get away again afterwards. The binding energy is the free atom's and the empty sheet's, less that of the deepest minimum that counts, which needn't lie on the path. A height is over the sheet's middle plane, as that lies about the atom. ", "empty_sheet": {"cell": "B33N35H6", "lattice_constant_A": 2.498, "faces_are_alike": true, "widest_straight_channel_radius_to_the_nuclei_A": 1.78, "buckling_A": 1.87, "cell_moment_muB": 0, "gap_between_the_cells_levels_at_Γ_eV": {"r²SCAN+rVV10": 4.97, "HSE06+D3(BJ)": 5.49}, "about": "It was relaxed from the lowest form that an earlier search, in our DFT code, had found from starts near the plain cut. One whose atoms have hopped to other sites could be lower.", "largest_move_as_the_opening_relaxed_A": 1.53}, "free_atom_moment_muB": {"r²SCAN+rVV10": 1.0, "HSE06+D3(BJ)": 1.0, "rev-vdW-DF2": 1.0, "RPBE+D3(0)": 1.0}, "outcome": "In r²SCAN+rVV10 the top lies 0.4 eV over the free atom, so a landed atom leaves the sheet more easily than it passes, unless leaving has as high a barrier, which wasn't calculated.", "energies": {"barrier_from_above_eV": {"r²SCAN+rVV10": 1.25, "HSE06+D3(BJ)": 1.37, "rev-vdW-DF2": 1.16, "RPBE+D3(0)": 1.25}, "binding_energy_eV": {"r²SCAN+rVV10": 0.9, "HSE06+D3(BJ)": 0.69, "rev-vdW-DF2": 1.03, "RPBE+D3(0)": 0.94}, "top_over_the_free_atom_eV": {"r²SCAN+rVV10": 0.35, "HSE06+D3(BJ)": 0.69, "rev-vdW-DF2": 0.13, "RPBE+D3(0)": 0.31}, "deepest_minimum_over_half_a_molecule_of_Cl₂_eV": {"r²SCAN+rVV10": 0.39, "HSE06+D3(BJ)": 0.63, "rev-vdW-DF2": 0.38, "RPBE+D3(0)": 0.36}, "top_over_half_a_molecule_of_Cl₂_eV": {"r²SCAN+rVV10": 1.64, "HSE06+D3(BJ)": 2.0, "rev-vdW-DF2": 1.55, "RPBE+D3(0)": 1.61}, "deepest_minimum_over_an_adatom_on_the_perfect_sheet_eV": {"r²SCAN+rVV10": -0.26, "HSE06+D3(BJ)": -0.19, "rev-vdW-DF2": -0.29, "RPBE+D3(0)": -0.32}, "top_over_an_adatom_on_the_perfect_sheet_eV": {"r²SCAN+rVV10": 0.99, "HSE06+D3(BJ)": 1.19, "rev-vdW-DF2": 0.87, "RPBE+D3(0)": 0.93}}, "agreement": {"barrier_from_above": "The 4 functionals span 0.21 eV (17% of r²SCAN+rVV10's value), and agree on the sign.", "binding_energy": "The 4 functionals span 0.34 eV (38% of r²SCAN+rVV10's value), and agree on the sign.", "top_over_the_free_atom": "The 4 functionals span 0.56 eV (160% of r²SCAN+rVV10's value), and agree on the sign."}, "the_guest's_vibrations_per_cm": {"about": "Harmonic, and negative where imaginary. The sheet is held still, so the top's lowest, which is taken as the one along the path, can be real. Those under about 100, or 200 for H, are within the noise.", "at_the_landing_from_above": [20, 105, 131], "at_the_top": [-85, 216, 261]}, "what_zero_point_energy_would_add_to_the_barrier_eV": 0.01, "rates": {"about": "Passages a second of an atom at the upper landing, by harmonic transition-state theory with no tunnelling: the prefactor times exp(−barrier/kT). The prefactor has only the guest's own vibrations and zero-point energy, with the sheet held still and soft or imaginary modes taken as at least 50 cm⁻¹, so it's rough, by a factor of ten or more. It leaves out getting away on the far side, and the atom's leaving, pairing or etching the sheet by easier ways.", "at_25_C": {"log10_of_the_prefactor_per_s": 11.5, "log10_of_the_rate_per_s": {"r²SCAN+rVV10": -9.6, "HSE06+D3(BJ)": -11.6, "rev-vdW-DF2": -8.1, "RPBE+D3(0)": -9.6}, "spread_in_decades": 3.5}, "at_400_C": {"log10_of_the_prefactor_per_s": 11.6, "log10_of_the_rate_per_s": {"r²SCAN+rVV10": 2.2, "HSE06+D3(BJ)": 1.3, "rev-vdW-DF2": 2.9, "RPBE+D3(0)": 2.2}, "spread_in_decades": 1.6}}, "landing_from_above": {"height_A": 2.3, "nearest_neighbours_A": {"H": [2.2], "N": [2.63], "B": [2.84]}, "moment_in_the_guest's_paw_sphere_muB": 0.4, "guest_bader_charge_e": -0.41, "largest_move_of_a_sheet_atom_A": 0.3, "cell_moment_muB": {"r²SCAN+rVV10": 1.0, "HSE06+D3(BJ)": 1.0, "rev-vdW-DF2": 1.0, "RPBE+D3(0)": 1.0}, "gap_between_the_cells_levels_at_Γ_eV": {"r²SCAN+rVV10": 0.47, "HSE06+D3(BJ)": 1.23}}, "top_of_the_path": {"height_A": 0.01, "nearest_neighbours_A": {"H": [2.01, 2.09, 2.23, 2.23], "N": [2.56]}, "moment_in_the_guest's_paw_sphere_muB": 0.34, "guest_bader_charge_e": -0.45, "largest_move_of_a_sheet_atom_A": 0.59, "cell_moment_muB": {"r²SCAN+rVV10": 1.0, "HSE06+D3(BJ)": 1.0, "rev-vdW-DF2": 1.0, "RPBE+D3(0)": 1.0}, "gap_between_the_cells_levels_at_Γ_eV": {"r²SCAN+rVV10": 0.45, "HSE06+D3(BJ)": 1.05}, "energy_of_deforming_the_sheet_alone_eV": 0.65}, "held_in_the_widest_channel": {"about": "In r²SCAN+rVV10 on the quicker settings, with the atom held at the height at which that is narrowest, and all else roughly relaxed on a spring. It needn't be a minimum or a saddle.", "over_the_free_atom_eV": 0.46}, "path": {"about": "From above to below, in r²SCAN+rVV10 on the quicker settings. Energies count from the landing from above, and the images' include the smearing's entropy. Images are only roughly relaxed, on springs, and can lie a few per cent over a saddle. Of two humps in a hop that mirror each other only one was climbed.", "steps": [{"minimum_eV": 0.0, "height_A": 2.3, "nearest_neighbours_A": {"H": [2.2], "N": [2.63], "B": [2.84]}}, {"hop": "climbed", "top_eV": 1.24, "images_height_A": [2.3, 2.25, 2.16, 1.82, 1.36, 0.81, 0.01, -0.33, -0.92, -1.51, -1.95, -2.18, -2.25, -2.3], "images_eV": [0.0, 0.04, 0.09, 0.2, 0.56, 1.0, 1.24, 1.2, 0.83, 0.39, 0.14, 0.09, 0.04, 0.0], "images_cell_moment_muB": [1.0, 1.0, 1.0, 1.0, 1.0, 1.0, 1.0, 1.0, 1.0, 1.0, 1.0, 1.0, 1.0, 1.0]}, {"minimum_eV": 0.0, "height_A": -2.3, "nearest_neighbours_A": {"H": [2.2], "N": [2.63], "B": [2.84]}}], "crosses_this_far_from_the_axis_A": 0.3}, "structures": {"about": "Cartesian positions in Å, from r²SCAN+rVV10, of the guest and then of 24 of the sheet's atoms about its way.", "cell": [[14.99, 0.0, 0.0], [-7.495, 12.982, 0.0], [0.0, 0.0, 14.0]], "empty": ["B -2.49 2.89 -0.25", "N -1.26 2.26 -0.65", "B 1.25 -3.62 0.21", "N 1.31 -2.20 0.04", "N 2.56 -0.04 -0.02", "B 0.00 2.96 -0.66", "N 1.26 2.32 -0.93", "N 0.00 4.36 -0.33", "B 2.53 -1.46 0.01", "B 3.76 0.72 -0.21", "B 2.51 2.92 -0.55", "N -3.77 -2.18 0.33", "B -3.75 0.71 0.25", "N -2.59 -0.04 0.66", "N -3.71 2.14 0.00", "B -1.27 -3.64 0.55", "B -2.56 -1.48 0.67", "N -1.39 -2.25 0.94", "H -0.58 -1.80 1.33", "H -1.76 0.47 0.91", "H -1.29 1.28 -0.89", "H 1.27 1.39 -1.31", "H 1.70 0.47 0.15", "H 0.45 -1.71 -0.14"], "landing_from_above": ["Cl -0.17 1.65 1.90", "B -2.49 2.89 -0.10", "N -1.22 2.23 -0.44", "B 1.25 -3.61 0.29", "N 1.32 -2.18 0.20", "N 2.57 -0.02 0.13", "B 0.04 2.95 -0.61", "N 1.27 2.31 -0.96", "N 0.01 4.36 -0.40", "B 2.54 -1.44 0.13", "B 3.75 0.73 -0.15", "B 2.52 2.92 -0.59", "N -3.78 -2.19 0.25", "B -3.76 0.70 0.31", "N -2.63 -0.06 0.74", "N -3.71 2.14 0.11", "B -1.29 -3.64 0.56", "B -2.59 -1.49 0.69", "N -1.43 -2.27 0.99", "H -0.66 -1.82 1.46", "H -1.83 0.42 1.16", "H -1.26 1.23 -0.61", "H 1.27 1.32 -1.16", "H 1.74 0.48 0.45", "H 0.46 -1.67 0.11"], "top_of_the_path": ["Cl -0.30 0.13 0.04", "B -2.49 2.93 -0.47", "N -1.33 2.43 -1.15", "B 1.28 -3.63 0.48", "N 1.37 -2.22 0.40", "N 2.60 -0.04 0.09", "B -0.02 3.03 -0.97", "N 1.26 2.37 -1.16", "N 0.01 4.39 -0.50", "B 2.56 -1.47 0.21", "B 3.77 0.72 -0.23", "B 2.51 2.92 -0.69", "N -3.78 -2.20 0.36", "B -3.76 0.72 0.22", "N -2.71 -0.05 0.90", "N -3.68 2.13 -0.12", "B -1.29 -3.67 0.75", "B -2.62 -1.52 0.86", "N -1.48 -2.31 1.23", "H -0.68 -1.82 1.59", "H -2.02 0.47 1.43", "H -1.34 1.46 -1.42", "H 1.24 1.41 -1.45", "H 1.75 0.46 0.29", "H 0.52 -1.69 0.26"]}, "run_times": ["r²SCAN+rVV10 relaxations of the perfect sheet's unit in VASP, at eight lattice constants (2 atoms): 412 s on 8 vCPUs (AMD EPYC).", "r²SCAN+rVV10 relaxation in VASP, with any trials of other spin states, 5 runs (74 to 75 atoms): 280 to 6,472 s each on 16 vCPUs (AMD EPYC).", "a search for resting places and paths, by the learned potential PET-MAD-S 1.6 (75 atoms): 311 s on 8 vCPUs (AMD EPYC).", "r²SCAN+rVV10 relaxation of one image across its path, in VASP, 13 runs (75 atoms): 718 to 2,318 s each on 16 vCPUs (AMD EPYC, Intel Xeon).", "r²SCAN+rVV10 search for a saddle in VASP, with the guest's vibrations and any trials of other spin states there (75 atoms): 2,935 s on 16 vCPUs (AMD EPYC).", "single points in VASP, with any trials of other spin states, by r²SCAN+rVV10, rev-vdW-DF2, RPBE+D3(0), 3 runs (74 to 75 atoms): 448 to 1,054 s each on 16 vCPUs (AMD EPYC, Intel Xeon).", "single points in VASP, with any trials of other spin states, by r²SCAN+rVV10, HSE06+D3(BJ), 3 runs (74 to 75 atoms): 251 to 767 s each on 32 vCPUs (AMD EPYC, Intel Xeon).", "single points in VASP, with any trials of other spin states, by r²SCAN+rVV10 (74 atoms): 269 s on 16 vCPUs (AMD EPYC).", "the guest's vibrations by finite differences, in r²SCAN+rVV10, in VASP (75 atoms): 1,152 s on 16 vCPUs (Intel Xeon).", "single points in VASP, with any trials of other spin states, by r²SCAN+rVV10, rev-vdW-DF2, RPBE+D3(0), 2 runs (1 to 2 atoms): 132 to 431 s each on 8 vCPUs (AMD EPYC).", "single points in VASP, with any trials of other spin states, by r²SCAN+rVV10, HSE06+D3(BJ), 2 runs (1 to 2 atoms): 121 to 284 s each on 8 vCPUs (AMD EPYC).", "single points in VASP, with any trials of other spin states, by r²SCAN+rVV10 (1 atoms): 139 s on 8 vCPUs (AMD EPYC).", "r²SCAN+rVV10 relaxation in VASP, with any trials of other spin states (2 atoms): 203 s on 8 vCPUs (Intel Xeon)."]}